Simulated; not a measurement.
{"formula": "Gd3Y13O24", "space_group": "C2", "property": "surface energy and band edges", "of": {"face": "(1 1 0)", "terminations": ["YO3, with 2 Y at 0.17 Å beneath it as cut", "O, with GdO at 0.10 Å beneath it as cut"]}, "method": {"name": "r²SCAN on a slab, with HSE06 for the band edges that are marked so", "program": "dft", "known_error": "Magnets with a gap are untested, and on ten faces of other crystals ionisation energies were on average 0.8 eV too low in r²SCAN and 0.4 eV off in HSE06, and up to 1.7 and 1.1 too low."}, "notes": ["The slab was started in the crystal's magnetic order, and no other was tried at the face.", "The band edges are the crystal's own, and leave out the face's states in the gap, which either side may hold.", "The moments are sizes, for each element's outermost atoms, however deep those lie. Each is within a sphere whose radius is about 0.4 of its atom's shortest bond, so a change in that bond at the face changes the value by that alone.", "The cut breaks 12.5 Y–O (2.25 to 2.33 Å) and 2.5 Gd–O (2.31 to 2.36 Å) bonds per nm², for the two new faces together.", "The slab's two sides differ, so its energy and stress are their means, and any pair of numbers is in the order of the terminations.", "The slab's atoms weren't shaken in DFT, so any distortion that orders the orbitals at the face may have been missed. In our tests with a U on six faces whose ions have a choice of orbitals, shaking lowered two surface energies, by 12 and 23%.", "The slab is bare and stoichiometric. A learned potential (PET-OMat, with Tb for Gd) chose its cut and starting positions, from which r²SCAN relaxed it, with its middle held. A reconstruction may have been missed.", "The remaining notes are on the crystal's structure and ground state.", "The gap in r²SCAN is typically 20 to 30% too narrow, by our tests.", "r²SCAN can choose the wrong magnetic order, or give one to a crystal that really has none."], "caution": "Some of these results are doubtful; see the notes after them.", "structure": {"cell": {"a": 15.044, "b": 10.648, "c": 10.641, "beta": 134.94}, "sites": [["Gd", "2a", 0, 0, 0], ["Gd", "4c", 0.2178, 0.5314, 0.968], ["Y", "2a", 0, 0.4981, 0], ["Y", "2b", 0, 0.064, 0.5], ["Y", "2b", 0, 0.5648, 0.5], ["Y", "4c", 0.0017, 0.2825, 0.253], ["Y", "4c", 0.0014, 0.7808, 0.251], ["Y", "4c", 0.2179, 0.0319, 0.4684], ["Y", "4c", 0.2495, 0.7822, 0.7164], ["Y", "4c", 0.2497, 0.281, 0.7818], ["O", "4c", 0.0979, 0.411, 0.7054], ["O", "4c", 0.0978, 0.6519, 0.99], ["O", "4c", 0.0983, 0.9116, 0.4887], ["O", "4c", 0.1, 0.1533, 0.2111], ["O", "4c", 0.1281, 0.1422, 0.7789], ["O", "4c", 0.1291, 0.9189, 0.9773], ["O", "4c", 0.1302, 0.423, 0.2818], ["O", "4c", 0.13, 0.6408, 0.4784], ["O", "4c", 0.1387, 0.3776, 0.0193], ["O", "4c", 0.1389, 0.6848, 0.7581], ["O", "4c", 0.1411, 0.1825, 0.5215], ["O", "4c", 0.1432, 0.8797, 0.2647]], "relaxed_in": "r²SCAN", "starting_structure": "a calculated one from the Materials Project", "slab": {"atoms": 120, "thickness_A": 22.6, "surface_cell": {"a": 9.22, "b": 9.22, "gamma": 70.5}}}, "values": {"mean_surface_energy_J_per_m2": 1.32, "ionisation_energy_eV": [4.96, 5.13], "electron_affinity_eV": [0.56, 0.73], "ionisation_energy_hse06_eV": [5.71, 5.87], "electron_affinity_hse06_eV": [0.21, 0.37], "filled_surface_states_above_valence_top_eV": 0.27, "empty_surface_states_below_conduction_bottom_eV": 0.68, "mean_tensile_surface_stress_averaged_over_directions_N_per_m": 0.3, "outer_atoms_move_out_from_slab_middle_A": [{"Y": -0.22, "O": -0.08}, {"O": -0.09}], "moment_within_spheres_of_topmost_atoms_μB": [{"Gd": 6.83}, {"Gd": 6.78}], "their_moment_within_spheres_in_the_crystal_μB": [{"Gd": 6.85}, {"Gd": 6.85}]}, "ground_state": {"method": "r²SCAN", "program": "dft", "energy_above_hull_meV_per_atom": 1, "magnetic_order": "ferrimagnetic", "kind_of_order_is_decided_in_this_method": false}, "notes_on_the_results": {"notes": ["The lowest of the face's empty states lies only 1.24 eV under the lower of the two vacuum levels. If it's on that side, it may reach well outside the face.", "Another cut of this face gives 1.33 J/m², as the mean of its two sides.", "The remaining notes are on the crystal's structure and ground state.", "The magnetic order is undecided, since the lowest states are too close to rank with confidence."]}, "run_times": {"this_property": ["The learned potential PET-OMat, first guess at the structure, which DFT may not use (40 atoms): 10 s on 4 vCPUs (AMD EPYC).", "The learned potential PET-OMat, screening and relaxations of candidate slabs, 4 runs: from 57 s (at most 96 atoms, 1 face) to 2.9 min (at most 200 atoms, 7 faces) on 16 vCPUs, summing to 8.6 min.", "r²SCAN single point, 23 runs (spin-polarised): from 37 s (40 atoms, 32 k-points) to 8.5 min (240 atoms, 4 k-points, cell with vacuum) on 16 vCPUs (AMD EPYC), summing to 67 min.", "r²SCAN relaxation in a fixed cell, 9 runs (4 k-points, spin-polarised, cell with vacuum): from 90 s (80 atoms, 5 steps) to 6.4 min (160 atoms, 5 steps) on 16 vCPUs (AMD EPYC), summing to 23 min.", "r²SCAN relaxation in a fixed cell (240 atoms, 4 k-points, spin-polarised, cell with vacuum, 5 steps): 7.5 min on 32 vCPUs (AMD EPYC).", "r²SCAN single point with band energies, 7 runs (spin-polarised): from 18 s (40 atoms, 2×2×2 k-mesh, bands at 1 k-point) to 31 min (240 atoms, 4 k-points, bands at 14 k-points, cell with vacuum) on 16 vCPUs, summing to 60 min.", "HSE06 single point with band energies (40 atoms, 2×2×2 k-mesh, bands at 2 k-points, spin-polarised): 2.3 min on 16 vCPUs (AMD EPYC).", "HSE06 single point, 5 runs (spin-polarised, cell with vacuum): from 4.6 min (80 atoms, 4 k-points) to 5.3 min (160 atoms, 1 k-point) on 16 vCPUs (AMD EPYC), summing to 25 min.", "Together these used 54 vCPU-hours.", "These runs were for 5 cuts of its faces together."]}}